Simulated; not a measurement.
{"formula": "RaPtCl5", "space_group": "C2/c", "property": "electric field gradients and quadrupole couplings", "method": {"name": "r²SCAN+rVV10", "program": "dft", "known_error": "In our tests on 74 crystals, none a known magnet or with a U, 83 quadrupole couplings lay typically 10% from the measured ones, but small ones can be far off, and in four salts with nearly degenerate d orbitals Fe's Mössbauer splittings were mostly 1.6 to 3 times too large."}, "notes": ["The gradients are for atoms at rest. Vzz is the tensor's principal value of largest size. A coupling is the size of eQVzz/h, for the isotope's tabulated quadrupole moment Q (Stone, IAEA, INDC(NDS)-0833, 2021). A site's number counts its element's sites in the structure's order.", "Spin–orbit coupling is left out, which can move the gradients at and beside Pt. In our tests it moved some heavy elements' by next to nothing, and Bi's in Bi₂Se₃ by over half.", "We haven't compared a gradient at Ra with measurement, so the known error doesn't cover it.", "The gradients are those of the magnetic state, whose order, uneven filling of the orbitals or slight distortion can give a site a gradient or an asymmetry that the structure's symmetry forbids. Where it makes a site's atoms differ, the largest is given. An NQR line leaves out the hyperfine field of that order, which would split it.", "The remaining notes are on the crystal's structure and ground state.", "Nearly all the compounds of Ra from which the hull is built are copies of like elements' compounds, so a missing competing phase is likelier than usual.", "The ground state leaves out spin–orbit coupling, which may narrow its gap.", "r²SCAN+rVV10 can choose the wrong magnetic order, or give one to a crystal that really has none."], "caution": "Some of these results are doubtful; see the notes after them.", "values": {"sites": {"Ra": {"Vzz_1e21_V_per_m2": 12.9, "asymmetry": 0.36}, "Pt": {"Vzz_1e21_V_per_m2": null}, "Cl1": {"Vzz_1e21_V_per_m2": 25.4, "asymmetry": 0.28, "Vzz_axis": "along c (towards a neighbouring Pt)", "isotope": "35Cl", "quadrupole_coupling_size_MHz": 50.2, "highest_NQR_line_MHz": 25.4}, "Cl2": {"Vzz_1e21_V_per_m2": 21.6, "asymmetry": 0.09, "Vzz_axis": "towards a neighbouring Pt", "isotope": "35Cl", "quadrupole_coupling_size_MHz": 42.6, "highest_NQR_line_MHz": 21.3}, "Cl3": {"Vzz_1e21_V_per_m2": 22.7, "asymmetry": 0.17, "Vzz_axis": "towards a neighbouring Pt", "isotope": "35Cl", "quadrupole_coupling_size_MHz": 44.8, "highest_NQR_line_MHz": 22.5}}}, "structure": {"cell": {"a": 11.416, "b": 6.651, "c": 10.468, "beta": 115.52}, "sites": [["Ra", "4e", 0, 0.4973, 0.25], ["Pt", "4a", 0, 0, 0], ["Cl", "4e", 0, 0.9886, 0.25], ["Cl", "8f", 0.1334, 0.2802, 0.5578], ["Cl", "8f", 0.1748, 0.2164, 0.1002]], "relaxed_in": "r²SCAN+rVV10", "starting_structure": "a guess, made by putting other elements into another crystal's structure, with its cell estimated from like compounds, by learned potentials and a fit to DFT's volumes"}, "ground_state": {"method": "r²SCAN+rVV10", "program": "dft", "energy_above_hull_meV_per_atom": 3, "magnetic_order": "antiferromagnetic"}, "notes_on_the_results": {"notes": ["In 10²¹ V/m², Vzz comes out as +5.13 (asymmetry 0.81) at Pt. That isn't given as a value, since it's what is left of large parts that cancel, on which our codes have disagreed.", "By Löwdin's projections, Cl1's p orbital along the axis of Vzz holds 1.55 electrons, and the two across it 1.91 each on average; Cl2's p orbital along the axis of Vzz holds 1.56 electrons, and the two across it 1.89 each on average; Cl3's p orbital along the axis of Vzz holds 1.56 electrons, and the two across it 1.91 each on average. These counts move charge from anions to cations, so they compare only between sites with like neighbours, and to about 0.03 electron. In our tests such counts followed large changes of a gradient, but not always those of about 10%.", "Where the asymmetry is near 1, Vzz's sign and axis say little.", "The remaining notes are on the crystal's structure and ground state.", "The crystal's strongest bonds, judged by their lengths, formed layers before its relaxation, and now form a three-dimensional network.", "In r²SCAN+rVV10, a gap as narrow as this crystal's is often half the real one, or less."]}, "run_times": {"this_property": ["r²SCAN+rVV10 single point with electric field gradients (28 atoms, 144 k-points, spin-polarised): 54 s on 16 vCPUs (AMD EPYC).", "r²SCAN+rVV10 single point (28 atoms, 144 k-points, spin-polarised): 2.1 min on 16 vCPUs (Intel Xeon).", "Together these used 47 vCPU-minutes."]}}